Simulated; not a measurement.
{"series": "Core levels of the products of the adsorption of CCTBA on the close-packed faces of bare metals", "what_changes": "the metal", "about": "These values are gathered from the members' own records, and the series may have further members that aren't given here. A pair of members is compared in the methods that have both. The methods disagree on it if two put it in opposite orders, each by more than any stated margin, and it's otherwise too close to tell if one is within that margin. Signs are counted likewise. A percentage is null where the mean size is within the margin. Agreement between methods doesn't show that they're right.", "quantities": [{"quantity": "Co 2p3/2 binding energy from the Fermi level, in eV", "methods_and_checks": ["Plane-wave PAW DFT in VASP 6.6.1, as the difference of total energies with and without a core hole, corrected on a surface for the hole's periodic images. Each functional takes the same structure, which r²SCAN+rVV10 in our DFT code relaxed, mostly from a learned potential's proposal. Each element's binding energies are tied to one measured line, so the functionals' agreement on their size shows little, and it's their changes between members that test them. The runs have a frozen core, and on our test molecules r²SCAN's 2p shifts of Al, Si, P and S were on average 6 to 7% larger than all-electron PySCF's, by up to 0.6 eV, and some metals' were off by as large a share or more. A small shift whose initial- and final-state parts nearly cancel can be off by a larger one. A member with unlike atoms of an element gives the sort that its note names. Unless the quantity names an element, that atom can be of another element from one member to the next, as the one that binds comes first. Outside metals each face has its own zero, its vacuum level, so a change of binding energy between faces includes that of their potentials, and spectra wouldn't show it as it stands. Members can differ in their site and coverage, and their own records have the known errors."], "members": [{"member": "bare Al(111)", "note": "2p3/2 of Co in C12H10Co2O6, bonded to 5 C and Co, and to Al of the surface; its sort is unchecked against measurements", "r²SCAN": 780.13, "RPBE": 780.11, "PBEsol": 780.11}, {"member": "bare Rh(111)", "note": "2p3/2 of Co in C10H10Co2O4, bonded to 4 C, and to 3 Rh of the surface; its sort is unchecked against measurements", "r²SCAN": 778.79, "RPBE": 778.82, "PBEsol": 778.82}, {"member": "bare Ir(111)", "note": "2p3/2 of Co in C10H9Co2O4, bonded to 3 C and Co, and to 2 Ir of the surface; its sort is unchecked against measurements", "r²SCAN": 778.68, "RPBE": 778.72, "PBEsol": 778.73}, {"member": "bare Pt(111)", "note": "2p3/2 of Co in C12H9Co2O6, bonded to 4 C; its sort is unchecked against measurements", "r²SCAN": 779.1, "RPBE": 779.14, "PBEsol": 779.15}], "agreement": {"margin": 0.1, "all methods": {"on_each_member's_sign": {"agree": 4, "disagree": 0}, "on_each_pair's_order": {"agree": 5, "disagree": 0, "too_close_to_tell": 1}}, "RPBE against r²SCAN": {"on_each_member's_sign": {"agree": 4, "disagree": 0}, "on_each_pair's_order": {"agree": 5, "disagree": 0, "too_close_to_tell": 1}, "mean_difference": 0.0225, "mean_absolute_difference_as_percent_of_the_mean_size": 0.0, "mean_absolute_difference_in_changes_between_members_as_percent_of_their_mean_size": 4.1}, "PBEsol against r²SCAN": {"on_each_member's_sign": {"agree": 4, "disagree": 0}, "on_each_pair's_order": {"agree": 5, "disagree": 0, "too_close_to_tell": 1}, "mean_difference": 0.0275, "mean_absolute_difference_as_percent_of_the_mean_size": 0.0, "mean_absolute_difference_in_changes_between_members_as_percent_of_their_mean_size": 4.9}}}, {"quantity": "shift from free CCTBA's Co bonded to 5 C and Co, in eV", "methods_and_checks": ["Plane-wave PAW DFT in VASP 6.6.1, as the difference of total energies with and without a core hole, corrected on a surface for the hole's periodic images. Each functional takes the same structure, which r²SCAN+rVV10 in our DFT code relaxed, mostly from a learned potential's proposal. Each element's binding energies are tied to one measured line, so the functionals' agreement on their size shows little, and it's their changes between members that test them. The runs have a frozen core, and on our test molecules r²SCAN's 2p shifts of Al, Si, P and S were on average 6 to 7% larger than all-electron PySCF's, by up to 0.6 eV, and some metals' were off by as large a share or more. A small shift whose initial- and final-state parts nearly cancel can be off by a larger one. A member with unlike atoms of an element gives the sort that its note names. Unless the quantity names an element, that atom can be of another element from one member to the next, as the one that binds comes first. Outside metals each face has its own zero, its vacuum level, so a change of binding energy between faces includes that of their potentials, and spectra wouldn't show it as it stands. Members can differ in their site and coverage, and their own records have the known errors."], "members": [{"member": "bare Al(111)", "note": "2p3/2 of Co in C12H10Co2O6, bonded to 5 C and Co, and to Al of the surface; counted from free CCTBA's Co bonded to 5 C and Co; its sort is unchecked against measurements", "r²SCAN": -2.67, "RPBE": -2.66, "PBEsol": -2.65}, {"member": "bare Rh(111)", "note": "2p3/2 of Co in C10H10Co2O4, bonded to 4 C, and to 3 Rh of the surface; counted from free CCTBA's Co bonded to 5 C and Co; its sort is unchecked against measurements", "r²SCAN": -2.95, "RPBE": -2.95, "PBEsol": -2.75}, {"member": "bare Ir(111)", "note": "2p3/2 of Co in C10H9Co2O4, bonded to 3 C and Co, and to 2 Ir of the surface; counted from free CCTBA's Co bonded to 5 C and Co; its sort is unchecked against measurements", "r²SCAN": -2.63, "RPBE": -2.67, "PBEsol": -2.48}, {"member": "bare Pt(111)", "note": "2p3/2 of Co in C12H9Co2O6, bonded to 4 C; counted from free CCTBA's Co bonded to 5 C and Co; its sort is unchecked against measurements", "r²SCAN": -1.98, "RPBE": -2.06, "PBEsol": -1.87}], "agreement": {"margin": 0.1, "all methods": {"on_each_member's_sign": {"agree": 4, "disagree": 0}, "on_each_pair's_order": {"agree": 4, "disagree": 0, "too_close_to_tell": 2}}, "RPBE against r²SCAN": {"on_each_member's_sign": {"agree": 4, "disagree": 0}, "on_each_pair's_order": {"agree": 5, "disagree": 0, "too_close_to_tell": 1}, "mean_difference": -0.0275, "mean_absolute_difference_as_percent_of_the_mean_size": 1.3, "mean_absolute_difference_in_changes_between_members_as_percent_of_their_mean_size": 10.5}, "PBEsol against r²SCAN": {"on_each_member's_sign": {"agree": 4, "disagree": 0}, "on_each_pair's_order": {"agree": 4, "disagree": 0, "too_close_to_tell": 2}, "mean_difference": 0.12, "mean_absolute_difference_as_percent_of_the_mean_size": 4.7, "mean_absolute_difference_in_changes_between_members_as_percent_of_their_mean_size": 19.7}}}, {"quantity": "O 1s binding energy from the Fermi level, in eV", "methods_and_checks": ["Plane-wave PAW DFT in VASP 6.6.1, as the difference of total energies with and without a core hole, corrected on a surface for the hole's periodic images. Each functional takes the same structure, which r²SCAN+rVV10 in our DFT code relaxed, mostly from a learned potential's proposal. Each element's binding energies are tied to one measured line, so the functionals' agreement on their size shows little, and it's their changes between members that test them. The runs have a frozen core, and on our test molecules r²SCAN's 2p shifts of Al, Si, P and S were on average 6 to 7% larger than all-electron PySCF's, by up to 0.6 eV, and some metals' were off by as large a share or more. A small shift whose initial- and final-state parts nearly cancel can be off by a larger one. A member with unlike atoms of an element gives the sort that its note names. Unless the quantity names an element, that atom can be of another element from one member to the next, as the one that binds comes first. Outside metals each face has its own zero, its vacuum level, so a change of binding energy between faces includes that of their potentials, and spectra wouldn't show it as it stands. Members can differ in their site and coverage, and their own records have the known errors."], "members": [{"member": "bare Al(111)", "note": "1s of O in C12H10Co2O6, bonded to C, and to 2 Al of the surface; its sort is unchecked against measurements", "r²SCAN": 532.26, "RPBE": 532.18, "PBEsol": 532.38}, {"member": "bare Rh(111)", "note": "1s of O in C10H10Co2O4, bonded to C, and to Rh of the surface; its sort is unchecked against measurements", "r²SCAN": 530.85, "RPBE": 530.85, "PBEsol": 530.98}, {"member": "bare Ir(111)", "note": "1s of O in C10H9Co2O4, bonded to C; the mean of 2 at 530.94 and 2 at 532.32 in r²SCAN; its own record has a doubt; its sort is unchecked against measurements", "r²SCAN": 531.63, "RPBE": 531.57, "PBEsol": 531.66}, {"member": "bare Pt(111)", "note": "1s of O in C12H9Co2O6, bonded to C; the mean of 4 at 531.02 and 2 at 532.51 in r²SCAN; its own record has a doubt; its sort is unchecked against measurements", "r²SCAN": 531.52, "RPBE": 531.48, "PBEsol": 531.57}], "agreement": {"margin": 0.1, "all methods": {"on_each_member's_sign": {"agree": 4, "disagree": 0}, "on_each_pair's_order": {"agree": 5, "disagree": 0, "too_close_to_tell": 1}}, "RPBE against r²SCAN": {"on_each_member's_sign": {"agree": 4, "disagree": 0}, "on_each_pair's_order": {"agree": 5, "disagree": 0, "too_close_to_tell": 1}, "mean_difference": -0.045, "mean_absolute_difference_as_percent_of_the_mean_size": 0.0, "mean_absolute_difference_in_changes_between_members_as_percent_of_their_mean_size": 6.0}, "PBEsol against r²SCAN": {"on_each_member's_sign": {"agree": 4, "disagree": 0}, "on_each_pair's_order": {"agree": 5, "disagree": 0, "too_close_to_tell": 1}, "mean_difference": 0.0825, "mean_absolute_difference_as_percent_of_the_mean_size": 0.0, "mean_absolute_difference_in_changes_between_members_as_percent_of_their_mean_size": 8.5}}}, {"quantity": "shift from free CCTBA's O bonded to C, in eV", "methods_and_checks": ["Plane-wave PAW DFT in VASP 6.6.1, as the difference of total energies with and without a core hole, corrected on a surface for the hole's periodic images. Each functional takes the same structure, which r²SCAN+rVV10 in our DFT code relaxed, mostly from a learned potential's proposal. Each element's binding energies are tied to one measured line, so the functionals' agreement on their size shows little, and it's their changes between members that test them. The runs have a frozen core, and on our test molecules r²SCAN's 2p shifts of Al, Si, P and S were on average 6 to 7% larger than all-electron PySCF's, by up to 0.6 eV, and some metals' were off by as large a share or more. A small shift whose initial- and final-state parts nearly cancel can be off by a larger one. A member with unlike atoms of an element gives the sort that its note names. Unless the quantity names an element, that atom can be of another element from one member to the next, as the one that binds comes first. Outside metals each face has its own zero, its vacuum level, so a change of binding energy between faces includes that of their potentials, and spectra wouldn't show it as it stands. Members can differ in their site and coverage, and their own records have the known errors."], "members": [{"member": "bare Al(111)", "note": "1s of O in C12H10Co2O6, bonded to C, and to 2 Al of the surface; counted from free CCTBA's O bonded to C; its sort is unchecked against measurements", "r²SCAN": -3.19, "RPBE": -3.17, "PBEsol": -3.06}, {"member": "bare Rh(111)", "note": "1s of O in C10H10Co2O4, bonded to C, and to Rh of the surface; counted from free CCTBA's O bonded to C; its sort is unchecked against measurements", "r²SCAN": -3.54, "RPBE": -3.49, "PBEsol": -3.27}, {"member": "bare Ir(111)", "note": "1s of O in C10H9Co2O4, bonded to C; the mean of 2 at -3.02 and 2 at -1.64 in r²SCAN; counted from free CCTBA's O bonded to C; its own record has a doubt; its sort is unchecked against measurements", "r²SCAN": -2.33, "RPBE": -2.39, "PBEsol": -2.24}, {"member": "bare Pt(111)", "note": "1s of O in C12H9Co2O6, bonded to C; the mean of 4 at -2.72 and 2 at -1.22 in r²SCAN; counted from free CCTBA's O bonded to C; its own record has a doubt; its sort is unchecked against measurements", "r²SCAN": -2.22, "RPBE": -2.3, "PBEsol": -2.14}], "agreement": {"margin": 0.1, "all methods": {"on_each_member's_sign": {"agree": 4, "disagree": 0}, "on_each_pair's_order": {"agree": 5, "disagree": 0, "too_close_to_tell": 1}}, "RPBE against r²SCAN": {"on_each_member's_sign": {"agree": 4, "disagree": 0}, "on_each_pair's_order": {"agree": 5, "disagree": 0, "too_close_to_tell": 1}, "mean_difference": -0.0175, "mean_absolute_difference_as_percent_of_the_mean_size": 1.9, "mean_absolute_difference_in_changes_between_members_as_percent_of_their_mean_size": 9.8}, "PBEsol against r²SCAN": {"on_each_member's_sign": {"agree": 4, "disagree": 0}, "on_each_pair's_order": {"agree": 5, "disagree": 0, "too_close_to_tell": 1}, "mean_difference": 0.142, "mean_absolute_difference_as_percent_of_the_mean_size": 5.1, "mean_absolute_difference_in_changes_between_members_as_percent_of_their_mean_size": 12.7}}}, {"quantity": "C 1s binding energy from the Fermi level, in eV", "methods_and_checks": ["Plane-wave PAW DFT in VASP 6.6.1, as the difference of total energies with and without a core hole, corrected on a surface for the hole's periodic images. Each functional takes the same structure, which r²SCAN+rVV10 in our DFT code relaxed, mostly from a learned potential's proposal. Each element's binding energies are tied to one measured line, so the functionals' agreement on their size shows little, and it's their changes between members that test them. The runs have a frozen core, and on our test molecules r²SCAN's 2p shifts of Al, Si, P and S were on average 6 to 7% larger than all-electron PySCF's, by up to 0.6 eV, and some metals' were off by as large a share or more. A small shift whose initial- and final-state parts nearly cancel can be off by a larger one. A member with unlike atoms of an element gives the sort that its note names. Unless the quantity names an element, that atom can be of another element from one member to the next, as the one that binds comes first. Outside metals each face has its own zero, its vacuum level, so a change of binding energy between faces includes that of their potentials, and spectra wouldn't show it as it stands. Members can differ in their site and coverage, and their own records have the known errors."], "members": [{"member": "bare Al(111)", "note": "1s of C in C12H10Co2O6, bonded to C, O and Co, and to Al of the surface; its sort is unchecked against measurements", "r²SCAN": 284.96, "RPBE": 284.93, "PBEsol": 285.15}, {"member": "bare Rh(111)", "note": "1s of C in C10H10Co2O4, bonded to C and 2 Co, and to 3 Rh of the surface; its sort is unchecked against measurements", "r²SCAN": 283.98, "RPBE": 284.08, "PBEsol": 284.28}, {"member": "bare Ir(111)", "note": "1s of C in C10H9Co2O4, bonded to C, and to 3 Ir of the surface; its sort is unchecked against measurements", "r²SCAN": 284.11, "RPBE": 284.18, "PBEsol": 284.37}, {"member": "bare Pt(111)", "note": "1s of C in C12H9Co2O6, bonded to 2 C, and to 2 Pt of the surface; its sort is unchecked against measurements", "r²SCAN": 283.88, "RPBE": 283.94, "PBEsol": 284.12}]}, {"quantity": "shift from free CCTBA's C bonded to O and Co, in eV", "methods_and_checks": ["Plane-wave PAW DFT in VASP 6.6.1, as the difference of total energies with and without a core hole, corrected on a surface for the hole's periodic images. Each functional takes the same structure, which r²SCAN+rVV10 in our DFT code relaxed, mostly from a learned potential's proposal. Each element's binding energies are tied to one measured line, so the functionals' agreement on their size shows little, and it's their changes between members that test them. The runs have a frozen core, and on our test molecules r²SCAN's 2p shifts of Al, Si, P and S were on average 6 to 7% larger than all-electron PySCF's, by up to 0.6 eV, and some metals' were off by as large a share or more. A small shift whose initial- and final-state parts nearly cancel can be off by a larger one. A member with unlike atoms of an element gives the sort that its note names. Unless the quantity names an element, that atom can be of another element from one member to the next, as the one that binds comes first. Outside metals each face has its own zero, its vacuum level, so a change of binding energy between faces includes that of their potentials, and spectra wouldn't show it as it stands. Members can differ in their site and coverage, and their own records have the known errors."], "members": [{"member": "bare Al(111)", "note": "1s of C in C12H10Co2O6, bonded to C, O and Co, and to Al of the surface; counted from free CCTBA's C bonded to O and Co (the mean of 6 such atoms, at 293.23 eV in r²SCAN, which lie from 293.15 to 293.38); its sort is unchecked against measurements", "r²SCAN": -4.2, "RPBE": -4.0, "PBEsol": -3.99}, {"member": "bare Rh(111)", "note": "1s of C in CO, bonded to O, and to 3 Rh of the surface; counted from free CCTBA's C bonded to O and Co (the mean of 6 such atoms, at 293.23 eV in r²SCAN, which lie from 293.15 to 293.38); its sort is unchecked against measurements", "r²SCAN": -2.86, "RPBE": -2.73, "PBEsol": -2.55}, {"member": "bare Ir(111)", "note": "1s of C in CO, bonded to O, and to Ir of the surface; counted from free CCTBA's C bonded to O and Co (the mean of 6 such atoms, at 293.23 eV in r²SCAN, which lie from 293.15 to 293.38); its sort is unchecked against measurements", "r²SCAN": -1.4, "RPBE": -1.45, "PBEsol": -1.3}, {"member": "bare Pt(111)", "note": "1s of C in C12H9Co2O6, bonded to O and Co, and to Pt of the surface; counted from free CCTBA's C bonded to O and Co (the mean of 6 such atoms, at 293.23 eV in r²SCAN, which lie from 293.15 to 293.38); its sort is unchecked against measurements", "r²SCAN": -1.78, "RPBE": -1.79, "PBEsol": -1.63}], "agreement": {"margin": 0.1, "all methods": {"on_each_member's_sign": {"agree": 4, "disagree": 0}, "on_each_pair's_order": {"agree": 6, "disagree": 0}}, "RPBE against r²SCAN": {"on_each_member's_sign": {"agree": 4, "disagree": 0}, "on_each_pair's_order": {"agree": 6, "disagree": 0}, "mean_difference": 0.0675, "mean_absolute_difference_as_percent_of_the_mean_size": 3.8, "mean_absolute_difference_in_changes_between_members_as_percent_of_their_mean_size": 9.4}, "PBEsol against r²SCAN": {"on_each_member's_sign": {"agree": 4, "disagree": 0}, "on_each_pair's_order": {"agree": 6, "disagree": 0}, "mean_difference": 0.193, "mean_absolute_difference_as_percent_of_the_mean_size": 7.5, "mean_absolute_difference_in_changes_between_members_as_percent_of_their_mean_size": 7.3}}}, {"quantity": "shift from free CCTBA's C bonded to 2 C and 2 Co, in eV", "methods_and_checks": ["Plane-wave PAW DFT in VASP 6.6.1, as the difference of total energies with and without a core hole, corrected on a surface for the hole's periodic images. Each functional takes the same structure, which r²SCAN+rVV10 in our DFT code relaxed, mostly from a learned potential's proposal. Each element's binding energies are tied to one measured line, so the functionals' agreement on their size shows little, and it's their changes between members that test them. The runs have a frozen core, and on our test molecules r²SCAN's 2p shifts of Al, Si, P and S were on average 6 to 7% larger than all-electron PySCF's, by up to 0.6 eV, and some metals' were off by as large a share or more. A small shift whose initial- and final-state parts nearly cancel can be off by a larger one. A member with unlike atoms of an element gives the sort that its note names. Unless the quantity names an element, that atom can be of another element from one member to the next, as the one that binds comes first. Outside metals each face has its own zero, its vacuum level, so a change of binding energy between faces includes that of their potentials, and spectra wouldn't show it as it stands. Members can differ in their site and coverage, and their own records have the known errors."], "members": [{"member": "bare Al(111)", "note": "1s of C in C12H10Co2O6, bonded to 2 C and 2 Co; counted from free CCTBA's C bonded to 2 C and 2 Co; its own record has a doubt; its sort is unchecked against measurements", "r²SCAN": -2.15, "RPBE": -2.16, "PBEsol": -2.15}, {"member": "bare Ir(111)", "note": "1s of C in C10H9Co2O4, bonded to 2 C and 2 Co; counted from free CCTBA's C bonded to 2 C and 2 Co; its sort is unchecked against measurements", "r²SCAN": -1.38, "RPBE": -1.38, "PBEsol": -1.22}, {"member": "bare Pt(111)", "note": "1s of C in C12H9Co2O6, bonded to 2 C, and to 2 Pt of the surface; counted from free CCTBA's C bonded to 2 C and 2 Co; its sort is unchecked against measurements", "r²SCAN": -0.65, "RPBE": -0.76, "PBEsol": -0.61}], "agreement": {"margin": 0.1, "all methods": {"on_each_member's_sign": {"agree": 3, "disagree": 0}, "on_each_pair's_order": {"agree": 3, "disagree": 0}}, "RPBE against r²SCAN": {"on_each_member's_sign": {"agree": 3, "disagree": 0}, "on_each_pair's_order": {"agree": 3, "disagree": 0}, "mean_difference": -0.04, "mean_absolute_difference_as_percent_of_the_mean_size": 2.9, "mean_absolute_difference_in_changes_between_members_as_percent_of_their_mean_size": 7.3}, "PBEsol against r²SCAN": {"on_each_member's_sign": {"agree": 3, "disagree": 0}, "on_each_pair's_order": {"agree": 3, "disagree": 0}, "mean_difference": 0.0667, "mean_absolute_difference_as_percent_of_the_mean_size": 4.8, "mean_absolute_difference_in_changes_between_members_as_percent_of_their_mean_size": 10.7}}}, {"quantity": "shift from free CCTBA's C bonded to H, C and 2 Co, in eV", "methods_and_checks": ["Plane-wave PAW DFT in VASP 6.6.1, as the difference of total energies with and without a core hole, corrected on a surface for the hole's periodic images. Each functional takes the same structure, which r²SCAN+rVV10 in our DFT code relaxed, mostly from a learned potential's proposal. Each element's binding energies are tied to one measured line, so the functionals' agreement on their size shows little, and it's their changes between members that test them. The runs have a frozen core, and on our test molecules r²SCAN's 2p shifts of Al, Si, P and S were on average 6 to 7% larger than all-electron PySCF's, by up to 0.6 eV, and some metals' were off by as large a share or more. A small shift whose initial- and final-state parts nearly cancel can be off by a larger one. A member with unlike atoms of an element gives the sort that its note names. Unless the quantity names an element, that atom can be of another element from one member to the next, as the one that binds comes first. Outside metals each face has its own zero, its vacuum level, so a change of binding energy between faces includes that of their potentials, and spectra wouldn't show it as it stands. Members can differ in their site and coverage, and their own records have the known errors."], "members": [{"member": "bare Al(111)", "note": "1s of C in C12H10Co2O6, bonded to H, C and 2 Co; counted from free CCTBA's C bonded to H, C and 2 Co; its own record has a doubt; its sort is unchecked against measurements", "r²SCAN": -2.08, "RPBE": -2.11, "PBEsol": -2.11}, {"member": "bare Rh(111)", "note": "1s of C in C10H10Co2O4, bonded to C and 2 Co, and to 3 Rh of the surface; counted from free CCTBA's C bonded to H, C and 2 Co; its sort is unchecked against measurements", "r²SCAN": -1.07, "RPBE": -1.04, "PBEsol": -0.8}, {"member": "bare Ir(111)", "note": "1s of C in C10H9Co2O4, bonded to C, and to 3 Ir of the surface; counted from free CCTBA's C bonded to H, C and 2 Co; its sort is unchecked against measurements", "r²SCAN": -0.52, "RPBE": -0.55, "PBEsol": -0.36}, {"member": "bare Pt(111)", "note": "1s of C in C12H9Co2O6, bonded to C and 2 Co, and to Pt of the surface; counted from free CCTBA's C bonded to H, C and 2 Co; its sort is unchecked against measurements", "r²SCAN": -1.09, "RPBE": -1.12, "PBEsol": -0.87}], "agreement": {"margin": 0.1, "all methods": {"on_each_member's_sign": {"agree": 4, "disagree": 0}, "on_each_pair's_order": {"agree": 5, "disagree": 0, "too_close_to_tell": 1}}, "RPBE against r²SCAN": {"on_each_member's_sign": {"agree": 4, "disagree": 0}, "on_each_pair's_order": {"agree": 5, "disagree": 0, "too_close_to_tell": 1}, "mean_difference": -0.015, "mean_absolute_difference_as_percent_of_the_mean_size": 2.5, "mean_absolute_difference_in_changes_between_members_as_percent_of_their_mean_size": 3.8}, "PBEsol against r²SCAN": {"on_each_member's_sign": {"agree": 4, "disagree": 0}, "on_each_pair's_order": {"agree": 5, "disagree": 0, "too_close_to_tell": 1}, "mean_difference": 0.155, "mean_absolute_difference_as_percent_of_the_mean_size": 14.3, "mean_absolute_difference_in_changes_between_members_as_percent_of_their_mean_size": 20.4}}}, {"quantity": "shift from free CCTBA's C bonded to 3 H and C, in eV", "methods_and_checks": ["Plane-wave PAW DFT in VASP 6.6.1, as the difference of total energies with and without a core hole, corrected on a surface for the hole's periodic images. Each functional takes the same structure, which r²SCAN+rVV10 in our DFT code relaxed, mostly from a learned potential's proposal. Each element's binding energies are tied to one measured line, so the functionals' agreement on their size shows little, and it's their changes between members that test them. The runs have a frozen core, and on our test molecules r²SCAN's 2p shifts of Al, Si, P and S were on average 6 to 7% larger than all-electron PySCF's, by up to 0.6 eV, and some metals' were off by as large a share or more. A small shift whose initial- and final-state parts nearly cancel can be off by a larger one. A member with unlike atoms of an element gives the sort that its note names. Unless the quantity names an element, that atom can be of another element from one member to the next, as the one that binds comes first. Outside metals each face has its own zero, its vacuum level, so a change of binding energy between faces includes that of their potentials, and spectra wouldn't show it as it stands. Members can differ in their site and coverage, and their own records have the known errors."], "members": [{"member": "bare Al(111)", "note": "1s of C in C12H10Co2O6, bonded to 3 H and C; counted from free CCTBA's C bonded to 3 H and C; its own record has a doubt; its sort is unchecked against measurements. With a hole in every cell the work function is under 2 eV, so the species probably draws too many electrons.", "r²SCAN": -1.27, "RPBE": -1.2, "PBEsol": -1.25}, {"member": "bare Ir(111)", "note": "1s of C in C10H9Co2O4, bonded to 3 H and C; counted from free CCTBA's C bonded to 3 H and C; its own record has a doubt; its sort is unchecked against measurements", "r²SCAN": -1.35, "RPBE": -1.39, "PBEsol": -1.28}, {"member": "bare Pt(111)", "note": "1s of C in C12H9Co2O6, bonded to 3 H and C; counted from free CCTBA's C bonded to 3 H and C; its own record has a doubt; its sort is unchecked against measurements", "r²SCAN": -1.02, "RPBE": -1.11, "PBEsol": -0.97}], "agreement": {"margin": 0.1, "all methods": {"on_each_member's_sign": {"agree": 3, "disagree": 0}, "on_each_pair's_order": {"agree": 1, "disagree": 0, "too_close_to_tell": 2}}, "RPBE against r²SCAN": {"on_each_member's_sign": {"agree": 3, "disagree": 0}, "on_each_pair's_order": {"agree": 1, "disagree": 0, "too_close_to_tell": 2}, "mean_difference": -0.02, "mean_absolute_difference_as_percent_of_the_mean_size": 5.5, "mean_absolute_difference_in_changes_between_members_as_percent_of_their_mean_size": 48.5}, "PBEsol against r²SCAN": {"on_each_member's_sign": {"agree": 3, "disagree": 0}, "on_each_pair's_order": {"agree": 2, "disagree": 0, "too_close_to_tell": 1}, "mean_difference": 0.0467, "mean_absolute_difference_as_percent_of_the_mean_size": 3.8, "mean_absolute_difference_in_changes_between_members_as_percent_of_their_mean_size": 15.2}}}, {"quantity": "shift from the substrate's own line, of a surface atom that the species has changed, in eV", "methods_and_checks": ["Plane-wave PAW DFT in VASP 6.6.1, as the difference of total energies with and without a core hole, corrected on a surface for the hole's periodic images. Each functional takes the same structure, which r²SCAN+rVV10 in our DFT code relaxed, mostly from a learned potential's proposal. Each element's binding energies are tied to one measured line, so the functionals' agreement on their size shows little, and it's their changes between members that test them. The runs have a frozen core, and on our test molecules r²SCAN's 2p shifts of Al, Si, P and S were on average 6 to 7% larger than all-electron PySCF's, by up to 0.6 eV, and some metals' were off by as large a share or more. A small shift whose initial- and final-state parts nearly cancel can be off by a larger one. A member with unlike atoms of an element gives the sort that its note names. Unless the quantity names an element, that atom can be of another element from one member to the next, as the one that binds comes first. Outside metals each face has its own zero, its vacuum level, so a change of binding energy between faces includes that of their potentials, and spectra wouldn't show it as it stands. Members can differ in their site and coverage, and their own records have the known errors."], "members": [{"member": "bare Al(111)", "note": "2p3/2 of surface Al bonded to 8 Al, and to O of the species; its sort is unchecked against measurements", "r²SCAN": 0.44, "RPBE": 0.46, "PBEsol": 0.46}, {"member": "bare Rh(111)", "note": "3d5/2 of surface Rh bonded to 9 Rh, and to C and Co of the species; its sort is unchecked against measurements", "r²SCAN": -0.28, "RPBE": -0.28, "PBEsol": -0.29}, {"member": "bare Ir(111)", "note": "4f7/2 of surface Ir bonded to 9 Ir, and to C and Co of the species; its sort is unchecked against measurements", "r²SCAN": 0.26, "RPBE": 0.21, "PBEsol": 0.19}, {"member": "bare Pt(111)", "note": "4f7/2 of surface Pt bonded to 9 Pt, and to C of the species; its sort is unchecked against measurements", "r²SCAN": 0.5, "RPBE": 0.45, "PBEsol": 0.43}], "agreement": {"margin": 0.1, "all methods": {"on_each_member's_sign": {"agree": 4, "disagree": 0}, "on_each_pair's_order": {"agree": 5, "disagree": 0, "too_close_to_tell": 1}}, "RPBE against r²SCAN": {"on_each_member's_sign": {"agree": 4, "disagree": 0}, "on_each_pair's_order": {"agree": 5, "disagree": 0, "too_close_to_tell": 1}, "mean_difference": -0.02, "mean_absolute_difference_as_percent_of_the_mean_size": 8.1, "mean_absolute_difference_in_changes_between_members_as_percent_of_their_mean_size": 10.3}, "PBEsol against r²SCAN": {"on_each_member's_sign": {"agree": 4, "disagree": 0}, "on_each_pair's_order": {"agree": 5, "disagree": 0, "too_close_to_tell": 1}, "mean_difference": -0.0325, "mean_absolute_difference_as_percent_of_the_mean_size": 11.5, "mean_absolute_difference_in_changes_between_members_as_percent_of_their_mean_size": 13.1}}}]}